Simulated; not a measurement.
{"formula": "Ba2PN3", "space_group": "P-1", "property": "lattice thermal conductivity", "of": {"temperature_K": 600}, "method": {"name": "the phonons' Boltzmann equation with three-phonon, four-phonon and isotope scattering, and wave-like tunnelling between branches, on forces from r²SCAN", "program": "The DFT code, phono3py 4.13 and FourPhonon 1.3, with our own scripts for the force constants", "known_error": "In our test of r²SCAN near 300 K on 7 crystals with such strongly damped phonons, it was typically a factor of 1.4 from the measured value, and mostly too low."}, "notes": ["The crystal is taken as perfectly ordered, and any mixing of its elements on one kind of site, as in a solid solution, would usually lower the conductivity, and greatly if their masses differ widely.", "The conductivity is a mean over directions, for the perfect lattice as it is at 0 K, whether or not that survives to this temperature.", "The force constants were fitted to the forces in 142 randomly displaced supercells, with Born charges found by perturbation theory with r²SCAN.", "The strongest bonds set the cubic forces' share, which says little of a loosely held atom.", "The carriers' medians are weighted by the heat that each mode carries, and that of the free path needn't be the product of the other two. These medians follow whichever modes still carry the heat, so more scattering can raise them.", "Branches are counted from the lowest at each wavevector.", "The phonons' mesh has 729 wavevectors, and a listed mode's share of the heat is that of all its equivalent wavevectors together. The modes nearest Γ also stand for the longer waves that the mesh misses, so their shares, and those of the lowest frequencies, depend on the mesh. The four-phonon rates are sampled at random, so the lifetime and share of a mode that is scattered mostly that way can be far off.", "Tunnelling between branches is in the conductivity, and is left out of the shares of the heat and of the medians.", "An element's sites are numbered in the order in which the structure lists them.", "Wavevectors q are in the reciprocal axes of the conventional cell.", "The remaining notes are on the crystal's structure and ground state.", "The gap in r²SCAN is typically 20 to 30% too narrow, by our tests."], "caution": "Some of these results are doubtful; see the notes after them.", "structure": {"cell": {"a": 5.942, "b": 6.208, "c": 6.973, "alpha": 72.72, "beta": 66.41, "gamma": 62.31}, "sites": [["Ba", "2i", 0.0752, 0.1921, 0.1602], ["Ba", "2i", 0.3289, 0.5605, 0.3028], ["P", "2i", 0.3744, 0.0552, 0.6797], ["N", "2i", 0.1817, 0.3365, 0.7266], ["N", "2i", 0.3166, 0.9616, 0.4979], ["N", "2i", 0.3914, 0.8489, 0.887]], "relaxed_in": "r²SCAN", "starting_structure": "a guess, made by putting other elements into another crystal's structure, and relaxing or resizing it with learned potentials"}, "values": {"conductivity_W_per_m_K": 1.1, "conductivity_by_axis_W_per_m_K": {"a": 0.89, "b": 1.1, "c": 1.1}, "principal_conductivities_W_per_m_K": [0.87, 1.1, 1.3], "isotopically_pure_conductivity_W_per_m_K": 1.1, "conductivity_in_100_nm_grains_W_per_m_K": 1.0, "conductivity_by_axis_within_one_100_nm_grain_W_per_m_K": {"a": 0.82, "b": 1.0, "c": 1.0}, "frequency_below_which_heat_is_carried_in_100_nm_grains_cm-1": {"50%": 55, "90%": 726}, "percent_of_heat_by_the_lowest_three_branches_in_100_nm_grains": 55, "lattice_thermal_diffusivity_mm2_per_s": 0.51, "isochoric_heat_capacity_MJ_per_m3_K": 2.19, "heat_carriers": {"median_free_path_nm": 5.0, "median_speed_km_per_s": 2.5, "median_lifetime_ps": 2.0, "percent_of_heat_capacity_that_carries_half_the_heat": 1.0}, "frequency_below_which_heat_is_carried_cm-1": {"50%": 48, "90%": 620}, "percent_of_heat_by_frequency_cm-1": {"0 to 100": 70, "100 to 200": 11, "200 to 300": 5, "300 to 400": 1, "400 to 500": 2, "500 to 600": 1, "600 to 700": 0, "700 to 800": 4, "800 to 900": 1, "over 900": 5}, "percent_of_heat_by_branch": {"1": 22, "2": 19, "3": 19, "4": 2, "5": 2, "6": 2, "7 to 36": 34}, "modes_that_carry_the_most_heat": [{"branch": 3, "at": "q = (0, 0, 1/9)", "equivalent_wavevectors": 2, "frequency_cm-1": 31, "speed_km_per_s": 5.3, "lifetime_ps": 8.3, "percent_of_heat": 2.6}, {"branch": 3, "at": "q = (0, 1/9, 0)", "equivalent_wavevectors": 2, "frequency_cm-1": 37, "speed_km_per_s": 5.3, "lifetime_ps": 6.4, "percent_of_heat": 2.3}, {"branch": 1, "at": "q = (1/9, 0, 0)", "equivalent_wavevectors": 2, "frequency_cm-1": 19, "speed_km_per_s": 3.7, "lifetime_ps": 12, "percent_of_heat": 2.2}, {"branch": 3, "at": "q = (1/9, 1/9, 0)", "equivalent_wavevectors": 2, "frequency_cm-1": 35, "speed_km_per_s": 4.4, "lifetime_ps": 7.8, "percent_of_heat": 1.9}, {"branch": 3, "at": "q = (1/9, 0, 1/9)", "equivalent_wavevectors": 2, "frequency_cm-1": 36, "speed_km_per_s": 4.4, "lifetime_ps": 6.2, "percent_of_heat": 1.5}, {"branch": 3, "at": "q = (1/9, 0, 0)", "equivalent_wavevectors": 2, "frequency_cm-1": 31, "speed_km_per_s": 4.1, "lifetime_ps": 6.8, "percent_of_heat": 1.5}, {"branch": 2, "at": "q = (1/9, 0, 0)", "equivalent_wavevectors": 2, "frequency_cm-1": 21, "speed_km_per_s": 2.9, "lifetime_ps": 14, "percent_of_heat": 1.5}, {"branch": 1, "at": "q = (1/9, 1/9, 1/9)", "equivalent_wavevectors": 2, "frequency_cm-1": 19, "speed_km_per_s": 2.8, "lifetime_ps": 14, "percent_of_heat": 1.4}], "heat_capacity_weighted_anharmonic_linewidth_percent_of_frequency": 6.8, "cubic_forces_at_classical_thermal_displacements_percent_of_harmonic": 22, "four_phonon_percent_of_heat_carrying_phonons_scattering": 20, "tunnelling_percent_of_conductivity": 28}, "ground_state": {"method": "r²SCAN", "program": "dft", "energy_above_hull_meV_per_atom": 0, "magnetic_order": "none"}, "notes_on_the_results": {"notes": ["The direction of the lowest principal value lies 9° from a.", "The conductivity would be 23% higher without four-phonon scattering, and unchanged in the relaxation-time approximation.", "Our own correction for the longest sound waves, which phono3py's mesh samples poorly, gives 10% of the conductivity.", "The grains' walls are taken to scatter every phonon. The conductivity in grains includes 0.31 W/(m K) of tunnelling, which was calculated again with the walls' scattering added to the modes' widths. The values by axis within one grain include tunnelling.", "Tunnelling isn't calculated again for the mean values without four-phonon scattering and with one isotope of each element, but is held at 0.31 W/(m K).", "By the fitted force constants, the lowest optical mode at Γ is 73 cm⁻¹, with 77% of its kinetic energy on Ba (56% on Ba2 and 20% on Ba1) and 22% on N (10% on N1); and the lowest mode of the waves that double the cell, at q = (0, 1/2, 0), is 44 cm⁻¹, with 97% of its kinetic energy on Ba (86% on Ba2 and 11% on Ba1). A mode can be low because its atoms are heavy, so these shares needn't show which atom is held most loosely.", "At 600 K its phonons are strongly damped. Heat then also shifts their frequencies, which is left out, and can change the value by a third or more.", "A separate calculation of its harmonic spectrum, by frozen waves, found no imaginary mode at its own wavevectors."]}, "run_times": {"this_property": ["Drawing of randomly displaced supercells: 2 s on 4 vCPUs (AMD EPYC).", "r²SCAN single point, 126 runs: from 12 s (36 atoms, 4 k-points) to 33 s (60 atoms, 4 k-points) on 4 vCPUs (AMD EPYC), summing to 42 min.", "r²SCAN single point, 20 runs: from 9 s (48 atoms, 2×2×2 k-mesh) to 21 s (60 atoms, 2×2×2 k-mesh) on 16 vCPUs (AMD EPYC), summing to 4.5 min.", "r²SCAN DFPT permittivity and Born charges with their ground state (12 atoms, 80 k-points, further k-points of its own for the field's response): 21 s on 16 vCPUs (AMD EPYC).", "phono3py and FourPhonon, phonon Boltzmann transport with three-phonon scattering and randomly sampled four-phonon processes, after a fit of force constants to given forces (12 atoms, 729 three-phonon q-points): 7.7 min on 16 vCPUs (AMD EPYC).", "Together these used 6.2 vCPU-hours."]}}